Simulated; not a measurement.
{"subject": "ZnO with Sn on 1.39% of the Zn sites (5.9×10²⁰ cm⁻³)", "series": ["Dopants on 1.39% of the Zn sites of ZnO (5.9×10²⁰ cm⁻³)", "Sn on Zn in ZnO"], "host": {"name": "ZnO", "space_group": "P6_3mc", "conventional_vectors_ang": {"a": [3.235, 0.0, 0.0], "b": [-1.618, 2.802, 0.0], "c": [0.0, 0.0, 5.212]}, "about": "Its lattice was relaxed beforehand in our DFT code, with r²SCAN.", "conduction_edge_at": "Γ", "valence_edge_at": "Γ"}, "cell": {"about": "One neutral dopant in a periodic cell with the undoped lattice, so the dopants form an ordered array, all of them substitutional, with no pairs, clusters or compensating defects. It doesn't show whether so much can be dissolved, or how much of it would be active in a real sample. In particular, one neutral dopant can't form a negative DX centre by taking another's electron.", "formula": "Zn71O72Sn", "nearest_dopants_apart_ang": 11.2, "vectors_ang": [[-9.706, -5.604, 0.0], [-9.706, 5.604, 0.0], [0.0, 0.0, -15.635]]}, "structure": {"method": "r²SCAN in VASP 6.6.1 (our patched build), on a k-mesh of 3×3×3, through Γ, with our own optimiser. PBEsol first relaxed 6 starts with no symmetry in a cell of 72 atoms: the dopant on its site, with its neighbours moved out or in, with a bond broken in either of two ways, and shaken. r²SCAN then relaxed the lowest few there, each with the symmetry that it nearly had, and the best once more with no symmetry and a bond stretched. That search was repeated in a cell of 32 atoms, where free electrons cost more, and its best form, if new, was tried too. The lowest, and up to five others that might be lower at this concentration, were then relaxed in this cell. A form with less symmetry is taken only if it's lower by about 0.03 eV. In r²SCAN, a dopant whose valence differs from the replaced atom's began with a moment, and unless one is given lost it, or was lower without it. A hybrid's own relaxation, which wasn't run, might trap a carrier that this leaves free.", "known_error": "The search can miss a lower form for a dopant with two or more spare electrons. ", "site": "Zn site, beside 4 O", "point_group": "3m", "keeps_the_site's_symmetry": true, "dopant's_move_ang": 0.03, "bonds_ang": ["O 2.096", "O 2.096", "O 2.096", "O 2.123"], "the_replaced_atom's_bonds_ang": ["O 1.971", "O 1.971", "O 1.971", "O 1.978"], "atoms_near_the_dopant_ang": ["Sn 0.000 0.000 0.000", "O -1.702 -0.983 -0.727", "O 0.000 1.966 -0.727", "O 1.702 -0.983 -0.727", "O 0.000 0.000 2.123", "O 0.000 0.000 -3.270", "Zn -1.673 -0.966 2.652", "Zn 0.000 1.932 2.652", "Zn 1.673 -0.966 2.652", "Zn -3.295 0.010 -0.024", "Zn 1.639 -2.859 -0.024", "Zn -1.639 -2.859 -0.024", "Zn 1.656 2.849 -0.024", "Zn -1.656 2.849 -0.024", "Zn 3.295 0.010 -0.024", "Zn -1.645 -0.950 -2.738", "Zn 0.000 1.899 -2.738", "Zn 1.645 -0.950 -2.738", "O -3.238 -0.006 1.948", "O 1.625 -2.801 1.948", "O -1.625 -2.801 1.948", "O 1.614 2.808 1.948", "O -1.614 2.808 1.948", "O 3.238 -0.006 1.948", "O 0.000 -3.732 -0.664", "O 3.232 1.866 -0.664", "O -3.232 1.866 -0.664"]}, "lattice_strain": {"method": "r²SCAN in VASP 6.6.1 (our patched build): the doped cell's stress, less the undoped cell's and corrected for the plane waves' cutoff and the forces left on its atoms, over the host's stiffness. This is the strain that would free the cell, to first order, averaged over the dopant's orientations. It includes the free carriers' own effect. The bands below are at the undoped lattice, and the gap's further change is the undoped host's under this strain, in r²SCAN.", "known_error": "Against measured lattices, for 17 dopants in Si, Ge, diamond, GaAs, GaSb and two oxides, the median error in the strain over the dopants' density was 0.25 Å³, or 9%, with every sign right, which passed our check. In those oxides, Nb's in SrTiO₃ was 1% too large, and Sn's in In₂O₃ 37% too small. It has no layered host.", "mean_linear_strain_percent": 0.23, "by_axis_percent": {"across c": 0.174, "along c": 0.342}, "linear_strain_over_the_dopants'_density_ang3": 3.92, "gap's_further_change_eV": -0.012}, "bands": {"method": "Each method is a self-consistent run in VASP 6.6.1 (our patched build) on the structure above, with a Gaussian smearing of 0.08 eV and no spin–orbit coupling. Our own script unfolds its orbitals by projecting them on the host's Bloch states. A doped cell's band edge is where most of the weight of the host's edge state has gone, so the dopant's own states may lie in the gap beyond it. Where the dopant splits degenerate states, an edge or valley is the mean of those that fold onto one k-point of the cell. Changes are from the same cell with no dopant, and an edge's own shift is against the mean potential at the cores of the host's atoms beyond the dopant's neighbours. A share on an atom is that of the weight within all the atoms' spheres. Carriers count as free where over half of their orbital (or 35%, if that gives a whole number of them) lies on the host's few states nearest the edge, or nearly all on its nearest dozen, and the edge itself holds some. Two filled orbitals that share one such state evenly count as one. The plane waves reach 430 eV, with the PAW files O_GW, Sn_d and Zn_GW. Levels are from the doped cell's valence edge, and their ranges are over the k-points that were run. The dopant's own are the states with over a quarter of their weight on it, within the energies that were looked at. For these levels, an edge that isn't well defined is taken as the undoped cell's, aligned by the potential at the cores, or, in a cell with no free carriers or partly filled band, as its lowest empty level, if that is higher.", "known_error": "Which of a dopant's carriers are bound, and its own levels, weren't checked against measurements, and one dopant in a cell can't be a mixture of charge states. Mo on 6.25% of In₂O₃'s In sites has no free electrons here in HSE06, though measured Mo-doped films have 2 to 5×10²⁰ cm⁻³. In our tests on F in ZnO and Al in Si, a cutoff of 620 eV with finer grids moved the meta-GGAs' change of gap, Fermi level and mass by at most 1%. For Al in 54 atoms of Si, a finer k-mesh moved HSE06's by 3%, 1% and under 1%. The array's shape matters. For 147 dopants in two shapes of cell, scaled to one concentration, r²SCAN's change of gap differed by a median of 0.012 eV (28% of it), and for one in ten by over 0.04 eV, or more than its own size.", "r²SCAN, a meta-GGA": {"k_mesh": "3×3×3, through Γ", "spin": "It was run without spin.", "outcome": "The dopant mixes so strongly with the host's conduction band that its electrons are neither clearly free nor clearly bound, so they are given no number, Fermi level or mass.", "undoped_gap_eV": 1.232, "valence_edge": {"shift_eV": -0.015, "weight_kept_percent": 98, "on_the_dopant_percent": 0.0, "split_between": [{"shift_eV": -0.25, "weight_percent": 8}, {"shift_eV": 0.006, "weight_percent": 89}]}, "gap_between_the_cell's_filled_and_empty_bands_at_the_k_points_run_eV": 0.083}, "TASK, a meta-GGA made for band gaps": {"k_mesh": "3×3×3, through Γ", "spin": "It was run without spin.", "outcome": "It gives no free carriers.", "undoped_gap_eV": 2.066, "conduction_edge": {"note": "It isn't well defined, since the dopant spreads its weight over levels that lie well apart.", "split_between": [{"shift_eV": -0.374, "weight_percent": 74}, {"shift_eV": 0.709, "weight_percent": 24}]}, "valence_edge": {"shift_eV": -0.012, "weight_kept_percent": 98, "on_the_dopant_percent": 0.0}, "gap_between_the_cell's_filled_and_empty_bands_at_the_k_points_run_eV": 0.35, "impurity_bands_in_the_gap": [{"mean_eV": 2.11, "range_eV": [1.7, 2.25], "filled_percent": 100, "on_the_dopant_percent": 21, "on_its_neighbours_percent": 40, "can_hold_electrons": 2}], "energies_looked_at_eV": [-1.2, 6.1]}, "LAK, a meta-GGA made for gaps and bonding": {"k_mesh": "3×3×3, through Γ", "spin": "It was run without spin.", "outcome": "The dopant mixes so strongly with the host's conduction band that its electrons are neither clearly free nor clearly bound, so they are given no number, Fermi level or mass.", "undoped_gap_eV": 1.463, "conduction_edge": {"note": "It isn't well defined, since the dopant spreads its weight over levels that lie well apart.", "split_between": [{"shift_eV": -0.256, "weight_percent": 84}, {"shift_eV": 0.901, "weight_percent": 15}]}, "valence_edge": {"shift_eV": -0.015, "weight_kept_percent": 98, "on_the_dopant_percent": 0.0, "split_between": [{"shift_eV": -0.25, "weight_percent": 7}, {"shift_eV": 0.004, "weight_percent": 89}]}, "gap_between_the_cell's_filled_and_empty_bands_at_the_k_points_run_eV": 0.111}, "no_result": {"HSE06": "It wasn't run in this cell."}}, "run_times": ["PBEsol relaxation of a doped cell in VASP, 12 runs (32 to 72 atoms): 109 to 1,032 s each on 8 vCPUs (AMD EPYC, Intel Xeon).", "r²SCAN relaxation of a doped cell in VASP, 9 runs (32 to 144 atoms): 1,257 to 6,716 s each on 32 vCPUs (AMD EPYC, Intel Xeon).", "r²SCAN relaxation of a doped cell in VASP, 4 runs (32 atoms): 1,389 to 3,839 s each on 16 vCPUs (AMD EPYC, Intel Xeon).", "r²SCAN bands of the doped cell in VASP (144 atoms): 1,975 s on 32 vCPUs (AMD EPYC).", "r²SCAN bands of the undoped cell in VASP (144 atoms): 1,624 s on 32 vCPUs (AMD EPYC).", "r²SCAN bands of the undoped cell with carriers in a uniform background in VASP (144 atoms): 2,661 s on 32 vCPUs (AMD EPYC).", "TASK bands of the doped cell in VASP (144 atoms): 4,367 s on 32 vCPUs (AMD EPYC).", "TASK bands of the undoped cell in VASP (144 atoms): 3,917 s on 32 vCPUs (AMD EPYC).", "TASK bands of the undoped cell with carriers in a uniform background in VASP (144 atoms): 2,186 s on 32 vCPUs (Intel Xeon).", "LAK bands of the doped cell in VASP (144 atoms): 1,828 s on 32 vCPUs (AMD EPYC).", "LAK bands of the undoped cell in VASP (144 atoms): 1,735 s on 32 vCPUs (AMD EPYC).", "LAK bands of the undoped cell with carriers in a uniform background in VASP (144 atoms): 2,028 s on 32 vCPUs (AMD EPYC).", "r²SCAN stress of the doped cell in VASP (144 atoms): 4,925 s on 32 vCPUs (AMD EPYC).", "r²SCAN stress of the undoped cell in VASP (144 atoms): 1,878 s on 32 vCPUs (Intel Xeon)."]}